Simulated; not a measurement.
{"formula": "CrNbF6", "space_group": "P-1", "property": "orbital make-up of the electronic states", "method": {"name": "r²SCAN+U (U = 1 eV on Cr), with Löwdin's projections of the states", "program": "our DFT code", "known_error": "In our tests on eleven compounds of Cr to Ni, VASP's U, which acts on other orbitals than our DFT code's, gave the d states 1 to 9 points more of the valence edge, in one made the lowest empty state another band's, and moved the d states' centre up by up to 0.4 eV and the anion's p down by up to 0.6 in the five where those were compared, while another choice of orbitals often changes a share by 10 to 60% of itself."}, "notes": ["Our DFT code projects the states on free atoms' orbitals, made orthogonal by Löwdin's method, and our own script averages over energy, so counts and shares are approximate.", "A shell's centre is the mean energy of the middle 80% of its filled states, over all its element's atoms, and its marks are the means around their 10% and 90% points. Its count includes its share of the bonds, so a formally empty shell has one too.", "What a shell has below the lowest energy that is counted, as in the 2s bands of N, O and F, is left out, so its count can be short.", "Energies are from the valence-band top, and states are counted down to −12 eV. A shell may have gaps between its marks, so its centre is a mean and needn't be a level. Weight in a distant band can pull a mark far out, and the centre too.", "The U lowers the filled states of the shell that it acts on and raises the empty ones, so these figures depend on its size.", "The shares of the highest filled and the lowest empty state are means over any states that are degenerate with them. Those within 0.3 eV can differ, since a flatter band nearby can outweigh that state.", "The rest of the states lies in shells that aren't named, such as most elements' outer s, or in no orbital, as between the atoms. Most metals' empty p shells aren't projected on, so their neighbours' counts and shares take in part of that weight.", "The remaining notes are on the crystal's structure and ground state.", "r²SCAN+U can choose the wrong magnetic order, or give one to a crystal that really has none."], "caution": "The crystal's structure or ground state is in some doubt; see the notes after the results.", "structure": {"cell": {"a": 5.174, "b": 5.203, "c": 5.565, "alpha": 63.89, "beta": 89.95, "gamma": 62.65}, "sites": [["Cr", "1a", 0, 0, 0], ["Nb", "1f", 0.5, 0, 0.5], ["F", "2i", 0.1294, 0.1121, 0.2578], ["F", "2i", 0.2542, 0.1207, 0.7571], ["F", "2i", 0.4065, 0.4499, 0.2747]], "relaxed_in": "r²SCAN+U (U = 1 eV on Cr)", "starting_structure": "a calculated one from the Alexandria database"}, "values": {"filled_shells": {"Cr 3d": {"electrons_per_atom": 4.2, "centre_eV": -1.98, "lower_mark_eV": -7.0, "upper_mark_eV": -0.5}, "Nb 4d": {"electrons_per_atom": 2.5, "centre_eV": -5.43, "lower_mark_eV": -8.6, "upper_mark_eV": 0.0}, "F 2p": {"electrons_per_atom": 5.6, "centre_eV": -6.65, "lower_mark_eV": -8.2, "upper_mark_eV": -5.7}}, "shares_within_0.3_eV_of_the_valence_band_top_percent": {"Nb 4d": 70, "F 2p": 17, "Cr 3d": 8, "the rest": 5}, "shares_within_0.3_eV_of_the_conduction_band_bottom_percent": {"Nb 4d": 74, "F 2p": 19, "Cr 3d": 2, "the rest": 5}, "shares_of_the_highest_filled_state_percent": {"Nb 4d": 58, "Cr 3d": 19, "F 2p": 17, "the rest": 6}, "shares_of_the_lowest_empty_state_percent": {"Nb 4d": 75, "F 2p": 18, "the rest": 7}}, "ground_state": {"method": "r²SCAN+U", "program": "our DFT code", "energy_above_hull_meV_per_atom": 30, "magnetic_order": "antiferromagnetic", "kind_of_order_is_decided_in_this_method": false}, "notes_on_the_results": {"notes": ["The remaining notes are on the crystal's structure and ground state.", "The magnetic order is undecided, since the lowest states are too close to rank with confidence.", "The gap depends on the order: in r²SCAN+U and on the same k-points, another state, with a net moment of 5.0 μB per formula unit, has a gap that is 0.15 eV narrower.", "The electrons with a U may settle in several states, and this is the lowest that a search found in this cell.", "The crystal has moments on Nb, which has no U, and in our tests on such compounds the gap in r²SCAN+U was typically a third of HSE06's."]}, "run_times": {"this_property": ["Our DFT code, r²SCAN+U single point with density of states (16 atoms, 120 k-points, 880-point k-mesh for the density of states, spin-polarised): 1.9 min on 16 vCPUs (AMD EPYC)."]}}